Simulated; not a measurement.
{"formula": "Ca2RuGa", "space_group": "R3m", "property": "magnetic moments under pressure", "method": {"name": "r²SCAN+rVV10, from cells of slightly less and more volume with the shape and atoms relaxed, at 0 K", "program": "dft", "known_error": "In our tests of r²SCAN on three strongly magnetic metals, the net moment's fall with pressure was within 12% of the measured one in two of them, but three times too small in YFe₂, and in 29 crystals whose d ln m/d ln V was 1 or more, another meta-GGA found no magnetic order in half, and typically differed by a factor of two in the rest."}, "caution": "Some of these results are doubtful; see the notes after them.", "structure": {"cell": {"a": 4.213, "c": 21.634}, "sites": [["Ca", "3a", 0, 0, 0], ["Ca", "3a", 0, 0, 0.176], ["Ru", "3a", 0, 0, 0.4207], ["Ga", "3a", 0, 0, 0.7549]], "relaxed_in": "r²SCAN+rVV10", "starting_structure": "a calculated one from the Alexandria database"}, "values": {"log_moment_slope_with_log_volume": null, "hydrostatic_bulk_modulus_GPa": null}, "ground_state": {"method": "r²SCAN+rVV10", "program": "dft", "energy_above_hull_meV_per_atom": 93, "magnetic_order": "ferromagnetic", "kind_of_order_is_decided_in_this_method": false}, "notes_on_the_results": {"notes": ["Under pressure the cell's shape doesn't follow smoothly, so the numbers that follow may be far off, and don't count as results. With 2% less and more volume (steps of 0.02 in ln V), and the shape and atoms relaxed, in the same magnetic order, the pressure changes by +0.54 and −0.36 GPa, which is a bulk modulus of 22.4 GPa. Each 1% of volume changes a by 0.14% and c by 0.73%. The moments are lost when stretched, so no slope is given. From the squeezed cell to the stretched one, the integral of the spin density's size is 0.127, 0.127 and 0.000 μB per atom.", "Its elastic constants didn't settle whether the structure is mechanically stable, and these results are for it with its symmetry kept.", "The remaining notes are on the crystal's structure and ground state.", "The magnetic order is undecided, since a rougher run with opposed spins, which are slight within the atomic spheres, ended near or below parallel spins and wasn't followed up. DFT often gives a metal weak moments that the real one lacks, so this one's may not be real."]}, "run_times": {"this_property": ["r²SCAN+rVV10 relaxation in a fixed cell, 11 runs (4 atoms, 2,048 k-points, spin-polarised): from 25 s (1 step) to 3.4 min (3 steps) on 16 vCPUs, summing to 18 min."]}}